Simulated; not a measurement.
{"formula": "NiCuZnGa", "space_group": "P4mm", "property": "relaxed structure and formation energy", "method": {"name": "r²SCAN", "program": "dft", "known_error": "On alloys and other crystals with few anions or none in our tests, it missed measured formation enthalpies by 0.05 eV per atom and volumes by 1.5% on average. Its competing phases and elements may have used any of our builds. Put on one zero, their energies agreed within 0.13 meV per atom in nine of ten, but about one magnetic run in fifty ended in another state."}, "notes": ["A learned potential took the relaxation's first steps, and DFT finished it. No distortion of lower symmetry was looked for, except any that an order of spins or orbitals brings, so the crystal may be unstable against one.", "The hull is built from a list of measured and predicted phases of these elements, in the same method. Most of those were relaxed by a learned potential and then loosely by DFT, which in a few left the potential's cell as it was.", "In our tests the cohesive energies of 22 transition metals missed by 0.4 eV per atom on average, and a compound carries its elements' errors in proportion.", "The states at the Fermi level are averaged over about 0.1 eV.", "Our list of phases has no other structure of this formula, so none was compared."], "values": {"formation_energy_eV_per_atom": -0.2, "energy_above_hull_meV_per_atom": 69, "cohesive_energy_eV_per_atom": 3.41, "band_gap_eV": 0.0, "states_at_fermi_level_per_eV_per_atom": 0.33, "unenhanced_sommerfeld_coefficient_mJ_per_K2_per_mol_of_atoms": 0.77, "density_g_per_cm3": 8.72, "volume_Å3_per_atom": 12.25, "magnetic_order": "none", "dimensions_of_bonding": 3, "is_polar": true, "nearest_neighbours_Å": {"Ni–Ga": 2.45, "Ni–Zn": 2.51, "Cu–Zn": 2.54}, "neighbours": {"Ni": "4 Ga at 2.45 Å, 4 Zn at 2.51 Å, 2 Cu at 2.86 and 2.94 Å and 4 Ni at 2.91 Å", "Cu": "4 Zn at 2.54 Å, 4 Ga at 2.56 Å, 2 Ni at 2.86 and 2.94 Å and 4 Cu at 2.91 Å", "Zn": "4 Ni at 2.51 Å, 4 Cu at 2.54 Å, 1 Ga at 2.78 Å and 4 Zn at 2.91 Å", "Ga": "4 Ni at 2.45 Å, 4 Cu at 2.56 Å, 1 Zn at 2.78 Å and 4 Ga at 2.91 Å"}, "lowest_mixture_of_other_formulas": [{"formula": "Ni3ZnGa3", "space_group": "Ia-3d", "share_of_atoms": 0.583, "formation_energy_eV_per_atom": -0.393, "structure_is_from": "the Materials Project"}, {"formula": "Cu3Zn", "space_group": "Pm-3m", "share_of_atoms": 0.246, "formation_energy_eV_per_atom": -0.076, "structure_is_by_analogy": true}, {"formula": "Cu5Zn8", "space_group": "I-43m", "share_of_atoms": 0.171, "formation_energy_eV_per_atom": -0.126, "structure_is_from": "the Materials Project"}], "energy_above_that_mixture_meV_per_atom": 69}, "structure": {"cell": {"a": 2.906, "c": 5.802}, "sites": [["Ni", "1a", 0, 0, 0], ["Cu", "1a", 0, 0, 0.4932], ["Zn", "1b", 0.5, 0.5, 0.7506], ["Ga", "1b", 0.5, 0.5, 0.2296]], "relaxed_in": "r²SCAN", "before_relaxation": {"source": "a calculated one from the Alexandria database", "space_group": "P4mm", "cell": {"a": 2.935, "c": 5.939}, "sites": [["Ni", "1a", 0, 0, 0], ["Cu", "1a", 0, 0, 0.4924], ["Zn", "1b", 0.5, 0.5, 0.7505], ["Ga", "1b", 0.5, 0.5, 0.2297]]}}, "notes_on_the_results": {"notes": ["The formation energy is relative to ferromagnetic fcc Ni, fcc Cu, hcp Zn and α-Ga.", "No lower state came from starting with parallel or opposed spins."]}, "run_times": {"relaxation_and_ground_state": ["The learned potential PET-OMat, first guess at the structure, which DFT may not use (4 atoms): 6 s on 4 vCPUs (Intel Xeon).", "r²SCAN single point, 11 runs: from 6 s (4 atoms, 192 k-points, spin-polarised) to 30 s (8 atoms, 400 k-points, spin-polarised, light settings) on 4 vCPUs, summing to 2.7 min.", "r²SCAN relaxation (4 atoms, 810 k-points, 7 steps): 25 s on 4 vCPUs (Intel Xeon).", "r²SCAN relaxation (4 atoms, 4,096 k-points, 6 steps): 18 s on 16 vCPUs (Intel Xeon).", "r²SCAN single point with band energies (4 atoms, 968 k-points, bands at 369 k-points): 19 s on 4 vCPUs (Intel Xeon).", "Together these used 19 vCPU-minutes."]}}